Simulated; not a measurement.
{"formula": "Sr6BiSb2P", "space_group": "P2_1/c", "property": "spin–orbit splittings at the band edges", "method": {"name": "r²SCAN with spin–orbit coupling", "program": "dft", "known_error": "In our tests on 11 semiconductors with no atom heavier than tellurium, r²SCAN's split-off energies were typically 5% under the measured ones (in Carrier and Wei, arXiv:cond-mat/0403409), while its gaps are usually too narrow, and its spin splittings have had only one test against measurement (Sakano et al., arXiv:1205.3005)."}, "notes": ["The bands, and so the gap, were made self-consistent with spin–orbit coupling, with no atom moved.", "The crystal has an inversion, which with time reversal keeps every level twofold, so no band's spins are split.", "Coordinates of k are in the reciprocal axes of the conventional cell.", "The remaining notes are on the crystal's structure and ground state.", "Without spin–orbit coupling, the gap in r²SCAN+rVV10 of a compound of Pb, Bi or Po can be far wider than the real one, as it is in PbTe and Bi₂Te₃.", "With spin–orbit coupling a gap in r²SCAN+rVV10 is usually too narrow, so it needn't be nearer the real one than the gap without."], "structure": {"cell": {"a": 8.002, "b": 8.583, "c": 13.835, "beta": 124.78}, "sites": [["Sr", "4e", 0.1321, 0.178, 0.4358], ["Sr", "4e", 0.25, 0.7016, 0.4243], ["Sr", "4e", 0.4055, 0.0726, 0.2612], ["Bi", "2a", 0, 0, 0], ["Sb", "4e", 0.2207, 0.0779, 0.7463], ["P", "2d", 0.5, 0, 0.5]], "relaxed_in": "r²SCAN+rVV10", "starting_structure": "a calculated one from the Alexandria database"}, "values": {"r²SCAN_gap_without_the_coupling_eV": 1.09, "r²SCAN_gap_with_the_coupling_eV": 0.88, "valence_top_at": "zone-boundary point k = (0.5, 0.5, −0.5)", "conduction_bottom_at": "Γ", "valence_spin_splitting_meV": 0, "valence_spin_splitting_coefficient_α_eV_Å": 0, "conduction_spin_splitting_meV": 0, "conduction_spin_splitting_coefficient_α_eV_Å": 0}, "ground_state": {"method": "r²SCAN+rVV10", "program": "dft", "energy_above_hull_meV_per_atom": 70, "magnetic_order": "none"}, "notes_on_the_results": {"notes": ["Without the coupling, neither edge is a threefold level that lies clear of the other bands, so no split-off energy is given."]}, "run_times": {"this_property": ["r²SCAN single point (20 atoms, 12 k-points): 16 s on 4 vCPUs (AMD EPYC).", "r²SCAN single point (20 atoms, 60 k-points): 14 s on 16 vCPUs (AMD EPYC).", "r²SCAN single point with band energies, 2 runs (20 atoms, 12 k-points): 18 s (bands at 27 k-points) and 22 s (bands at 55 k-points) on 16 vCPUs (AMD EPYC).", "r²SCAN+SOC single point with band energies (20 atoms, 12 k-points, with a search for the band edges over many further k-points): 32 s on 16 vCPUs (AMD EPYC).", "Together these used 24 vCPU-minutes."]}}